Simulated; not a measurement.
{"formula": "Sr2GdBiO6", "space_group": "P2_1/c", "property": "lattice thermal conductivity", "of": {"temperature_K": 600}, "method": {"name": "the phonons' Boltzmann equation with three-phonon, four-phonon and isotope scattering but none by spins, and wave-like tunnelling between branches, on forces from r²SCAN", "program": "The DFT code, phono3py 4.13 and FourPhonon 1.3, with our own scripts for the force constants", "known_error": "In our test of r²SCAN near 300 K on 7 crystals with such strongly damped phonons, it was typically a factor of 1.4 from the measured value, and mostly too low. None of those was a metal or a magnet, or held hydrogen."}, "notes": ["The crystal is taken as perfectly ordered, and any mixing of its elements on one kind of site, as in a solid solution, would usually lower the conductivity, and greatly if their masses differ widely.", "The conductivity is a mean over directions, for the perfect lattice as it is at 0 K, whether or not that survives to this temperature.", "The force constants were fitted to the forces in 70 randomly displaced supercells, with Born charges found by perturbation theory with PBEsol, on the crystal as relaxed in that.", "The forces are those of the antiferromagnetic state that was calculated, at 0 K. Heat that the spins carry is left out, and so is their scattering of phonons. That scattering would lower the lattice's part, above all where the spins are disordered. In our test at 300 K, MnF₂, MnO and MnTe, and NiO and Fe₂O₃ with a U, came out at 0.7 to 1.4 times their measured conductivities, but Cr₂O₃ at 3.4 times.", "The strongest bonds set the cubic forces' share, which says little of a loosely held atom.", "The carriers' medians are weighted by the heat that each mode carries, and that of the free path needn't be the product of the other two. These medians follow whichever modes still carry the heat, so more scattering can raise them.", "Branches are counted from the lowest at each wavevector.", "The phonons' mesh has 315 wavevectors, and a listed mode's share of the heat is that of all its equivalent wavevectors together. The modes nearest Γ also stand for the longer waves that the mesh misses, so their shares, and those of the lowest frequencies, depend on the mesh. The four-phonon rates are sampled at random, so the lifetime and share of a mode that is scattered mostly that way can be far off.", "Tunnelling between branches is in the conductivity, and is left out of the shares of the heat and of the medians.", "The heat capacity and the diffusivity too are the vibrations' alone.", "Wavevectors q are in the reciprocal axes of the conventional cell.", "The vibrations are calculated without spin–orbit coupling, which can shift them with such heavy atoms.", "The remaining notes are on the crystal's structure and ground state.", "The gap in r²SCAN is typically 20 to 30% too narrow, by our tests.", "r²SCAN can choose the wrong magnetic order, or give one to a crystal that really has none."], "caution": "Some of these results are doubtful; see the notes after them.", "values": {"conductivity_W_per_m_K": 1.7, "conductivity_by_axis_W_per_m_K": {"a": 1.8, "b": 1.7, "c": 1.7}, "principal_conductivities_W_per_m_K": [1.7, 1.7, 1.8], "isotopically_pure_conductivity_W_per_m_K": 1.7, "conductivity_in_100_nm_grains_W_per_m_K": 1.5, "conductivity_by_axis_within_one_100_nm_grain_W_per_m_K": {"a": 1.5, "b": 1.5, "c": 1.5}, "frequency_below_which_heat_is_carried_in_100_nm_grains_cm-1": {"50%": 58, "90%": 187}, "percent_of_heat_by_the_lowest_three_branches_in_100_nm_grains": 68, "lattice_thermal_diffusivity_mm2_per_s": 0.67, "isochoric_heat_capacity_MJ_per_m3_K": 2.61, "heat_carriers": {"median_free_path_nm": 17, "median_speed_km_per_s": 2.7, "median_lifetime_ps": 5.2, "percent_of_heat_capacity_that_carries_half_the_heat": 0.38}, "frequency_below_which_heat_is_carried_cm-1": {"50%": 49, "90%": 153}, "percent_of_heat_by_frequency_cm-1": {"0 to 50": 51, "50 to 100": 30, "100 to 150": 9, "150 to 200": 3, "200 to 250": 1, "250 to 300": 1, "300 to 350": 2, "over 350": 4}, "percent_of_heat_by_branch": {"1": 23, "2": 22, "3": 29, "4": 2, "5": 1, "6": 1, "7 to 60": 21}, "modes_that_carry_the_most_heat": [{"branch": 3, "at": "q = (1/9, 0, 0)", "equivalent_wavevectors": 2, "frequency_cm-1": 40, "speed_km_per_s": 5.0, "lifetime_ps": 13, "percent_of_heat": 4.1}, {"branch": 3, "at": "q = (0, 0, 1/5)", "equivalent_wavevectors": 2, "frequency_cm-1": 44, "speed_km_per_s": 5.4, "lifetime_ps": 11, "percent_of_heat": 3.9}, {"branch": 3, "at": "q = (0, 1/7, 0)", "equivalent_wavevectors": 2, "frequency_cm-1": 43, "speed_km_per_s": 5.2, "lifetime_ps": 9.1, "percent_of_heat": 3.6}, {"branch": 3, "at": "q = (1/9, 0, −1/5)", "equivalent_wavevectors": 2, "frequency_cm-1": 38, "speed_km_per_s": 5.2, "lifetime_ps": 11, "percent_of_heat": 3.5}, {"branch": 3, "at": "q = (0, 1/7, 1/5)", "equivalent_wavevectors": 4, "frequency_cm-1": 60, "speed_km_per_s": 5.2, "lifetime_ps": 5.3, "percent_of_heat": 3.2}, {"branch": 3, "at": "q = (1/9, 1/7, −1/5)", "equivalent_wavevectors": 4, "frequency_cm-1": 58, "speed_km_per_s": 5.1, "lifetime_ps": 5.2, "percent_of_heat": 3.1}, {"branch": 3, "at": "q = (1/9, 1/7, 0)", "equivalent_wavevectors": 4, "frequency_cm-1": 61, "speed_km_per_s": 5.1, "lifetime_ps": 4.8, "percent_of_heat": 2.9}, {"branch": 1, "at": "q = (0, 1/7, 0)", "equivalent_wavevectors": 2, "frequency_cm-1": 24, "speed_km_per_s": 2.9, "lifetime_ps": 18, "percent_of_heat": 2.3}], "heat_capacity_weighted_anharmonic_linewidth_percent_of_frequency": 7.3, "cubic_forces_at_classical_thermal_displacements_percent_of_harmonic": 23, "four_phonon_percent_of_heat_carrying_phonons_scattering": 19, "tunnelling_percent_of_conductivity": 31}, "structure": {"cell": {"a": 5.918, "b": 6.054, "c": 10.292, "beta": 124.91}, "sites": [["Sr", "4e", 0.2618, 0.0451, 0.7499], ["Gd", "2a", 0, 0, 0], ["Bi", "2d", 0.5, 0, 0.5], ["O", "4e", 0.1653, 0.0348, 0.2606], ["O", "4e", 0.2637, 0.6969, 0.0489], ["O", "4e", 0.3596, 0.2155, 0.0526]], "relaxed_in": "r²SCAN", "starting_structure": "a calculated one from the Materials Project"}, "ground_state": {"method": "r²SCAN", "program": "dft", "energy_above_hull_meV_per_atom": 0, "magnetic_order": "antiferromagnetic", "kind_of_order_is_decided_in_this_method": false}, "notes_on_the_results": {"notes": ["The direction of the lowest principal value lies 14° from c.", "The conductivity would be 19% higher without four-phonon scattering, and unchanged in the relaxation-time approximation.", "Our own correction for the longest sound waves, which phono3py's mesh samples poorly, gives 13% of the conductivity.", "The grains' walls are taken to scatter every phonon. The conductivity in grains includes 0.55 W/(m K) of tunnelling, which was calculated again with the walls' scattering added to the modes' widths. The values by axis within one grain include tunnelling.", "Tunnelling isn't calculated again for the mean values without four-phonon scattering and with one isotope of each element, but is held at 0.55 W/(m K).", "By the fitted force constants, the lowest optical mode at Γ is 75 cm⁻¹, with 35% of its kinetic energy on Bi, 25% on Sr, 23% on Gd and 17% on O; and the lowest mode of the waves that double the cell, at q = (0, 0, 1/2), is 51 cm⁻¹, moving the atoms mostly along a, with 29% of its kinetic energy on Bi, 28% on Gd, 27% on Sr and 15% on O. A mode can be low because its atoms are heavy, so these shares needn't show which atom is held most loosely.", "At 600 K its phonons are strongly damped. Heat then also shifts their frequencies, which is left out, and can change the value by a third or more.", "A separate calculation of its harmonic spectrum, by frozen waves, found no imaginary mode at its own wavevectors.", "The remaining notes are on the crystal's structure and ground state.", "Learned potentials relaxed some other structures of this formula and put them higher, and DFT didn't calculate them, so one may still be lower.", "The magnetic order is undecided, since the lowest states are too close to rank with confidence.", "The gap depends on the order: in r²SCAN and on the same k-points, another state, with a net moment of 7.0 μB per formula unit, has a gap that is 0.12 eV narrower."]}, "run_times": {"this_property": ["Drawing of randomly displaced supercells: 2 s on 4 vCPUs (AMD EPYC).", "r²SCAN single point, 74 runs (spin-polarised): from 15 s (60 atoms, 4 k-points) to 2.1 min (100 atoms, 6 k-points) on 16 vCPUs, summing to 48 min.", "PBEsol single point (20 atoms, 36 k-points, spin-polarised): 29 s on 4 vCPUs (Intel Xeon).", "PBEsol single point (20 atoms, 140 k-points, spin-polarised): 62 s on 16 vCPUs (Intel Xeon).", "PBEsol relaxation (20 atoms, 36 k-points, spin-polarised, 5 steps): 18 s on 16 vCPUs (Intel Xeon).", "PBEsol single point with band energies, 2 runs (20 atoms, 140 k-points, spin-polarised): 45 s (bands at 29 k-points) and 55 s (bands at 147 k-points) on 16 vCPUs (Intel Xeon).", "PBEsol DFPT permittivity and Born charges with their ground state (20 atoms, 60 k-points, further k-points of its own for the field's response, spin-polarised): 3.2 min on 16 vCPUs (Intel Xeon).", "phono3py and FourPhonon, phonon Boltzmann transport with three-phonon scattering and randomly sampled four-phonon processes, after a fit of force constants to given forces (20 atoms, 315 three-phonon q-points): 6.3 min on 16 vCPUs (AMD EPYC).", "Together these used 16 vCPU-hours."]}}